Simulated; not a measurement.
{"material": "ScB₂ on GaN(10-10)", "family": "contacts to nitride semiconductors", "design": {"semiconductor": "GaN", "face": "(10-10)", "contact": "ScB2"}, "name": "ScB₂ on GaN(10-10)", "semiconductor": "GaN", "semiconductor_face": "(10-10)", "contact": "ScB2", "contact_structure": "relaxed from COD 1510831", "contact_space_group": "P6/mmm", "spin": "none, so any magnetic order is left out", "terminating_element": null, "segregated_element": null, "method": "Periodic cells of alternating semiconductor and contact, each with two interfaces and its own orientation of the contact, which takes the strain. The learned potential PET-MAD chose each cell's endings and arrangement. Our DFT code then relaxed all but the semiconductor's middle in r²SCAN (PAW, 480 eV). A barrier joins r²SCAN's Fermi level to the bulk's HSE06 band edges through the electrostatic potential in that middle, with spin–orbit coupling in the valence edge. It and the interface energy are means of the cell's two interfaces. The interface energy is against the bulk semiconductor and the strained contact, whose strain energy is the learned potential's, at the chemical potentials given, which are in the middle of any range that is left free, and against the pure element for any added atoms. That with no reservoir has each cell at the potentials that favour it least, of those that the two crystals allow. A relaxation has settled once its forces are under 0.12 eV/Å and the next step promises under 0.03 eV, or once they are under 0.35 eV/Å and two steps have gained under 0.03 eV.", "check_against_measurements": {"summary": "This method failed its comparison with measurements on such contacts. Against published electron barriers of 13 contacts on GaN and AlN, it was 1.16 eV off (root mean square), though studies of n-type and p-type layers differ by more than that among themselves. Within one study, the difference between two contacts was 1.00 eV off, which is worse than the 0.42 eV of predicting none. AlGaN₂, BN, most compounds and interface energies are unchecked. That comparison came before the search was made to favour stoichiometric faces, and a rerun of most of its cases was still worse than predicting none. The calculated gaps of GaN and AlN are 3.15 and 5.61 eV, against a measured 3.43 (Liu et al., MRS Proceedings) and 6.02 (Physical Review B 82, 075208, 2010). So these values are this method's, and aren't known to be a real contact's.", "properties": {}}, "notes": ["every interface is clean and at 0 K; the search lets the outer 3 to 4 Å of each crystal mix, which for a reactive metal can take up most or all of the contact, as that may be only 11 Å thick", "the search is short and can miss the lowest arrangement, and the barriers have no image lowering or band bending", "the k-mesh is shifted to leave out the zone's centre, so states at a band's very edge aren't sampled; a negative barrier means that the Fermi level lies in the band, and its size is rough", "VASP supplied the band edges' small steps from the k-mesh to the true extrema, and the spin–orbit shift", "in choosing the cells, any more or less N than a stoichiometric face has was priced at whichever end of the semiconductor's range of chemical potentials favours it least"], "caution": "Some of these results are doubtful; see the notes after them.", "electron_barrier_eV": 0.95, "hole_barrier_eV": 2.21, "hse06_band_gap_eV": 3.15, "interface_energy_J_per_m2": 0.24, "interface_energy_with_no_reservoir_J_per_m2": 2.71, "values_are": "means over the cells", "cells_without_a_result": 0, "barrier_standard_error_eV": 0.3, "barrier_standard_error_is": "from the difference between a cell's two interfaces", "chemical_potentials_against_the_elements_eV": {"Ga": -0.65, "N": -0.65, "Sc": -1.37, "B": -0.69}, "cells": [{"contact_face": "(0001)", "contact_strains_percent": [1.5, -4.6], "area_angstrom2": 33.1, "formula": "B32Ga29N32Sc22", "electron_barrier_eV": 0.95, "hole_barrier_eV": 2.21, "interface_energy_J_per_m2": 0.24, "rough_electron_barriers_at_the_semiconductors_upper_and_lower_faces_from_the_field_in_its_middle_eV": [0.64, 1.25], "k_mesh": [6, 6, 1], "largest_force_eV_per_angstrom": 0.051, "relaxation_settled": true, "thickest_mixed_layer_angstrom": 1.8, "contact_atoms": 54, "contact_atoms_over_3.6_angstrom_from_the_semiconductors": 29, "structure_from_the_learned_potential": {"lattice_angstrom": [[3.188, 5.194, 0.0], [-3.188, 5.194, 0.0], [-0.193, -3.767, 37.98]], "species": ["B", "B", "B", "B", "B", "B", "B", "B", "Sc", "Sc", "Sc", "Sc", "N", "N", "N", "N", "Ga", "Sc", "Sc", "Ga", "Ga", "N", "Ga", "Ga", "N", "N", "Ga", "N", "Ga", "Ga", "N", "Ga", "N", "Ga", "N", "Ga", "N", "Ga", "N", "Ga", "N", "Ga", "N", "Ga", "N", "Ga", "N", "Ga", "N", "Ga", "N", "Ga", "N", "Ga", "N", "Ga", "N", "Ga", "N", "Ga", "N", "Ga", "Ga", "N", "N", "N", "N", "Ga", "Ga", "Ga", "Ga", "N", "N", "N", "N", "Sc", "Sc", "Sc", "Sc", "B", "B", "B", "B", "B", "B", "B", "B", "Sc", "Sc", "Sc", "Sc", "B", "B", "B", "B", "B", "B", "B", "B", "Sc", "Sc", "Sc", "Sc", "B", "B", "B", "B", "B", "B", "B", "B", "Sc", "Sc", "Sc", "Sc"], "cartesian_positions_angstrom": [[0.196, 6.967, -14.587], [-1.404, 4.372, -14.541], [0.201, 1.766, -14.538], [1.795, 4.365, -14.536], [0.209, 3.502, -14.51], [1.788, 6.097, -14.5], [-1.392, 6.101, -14.499], [0.192, 8.696, -14.497], [-1.365, 2.668, -12.765], [-2.995, 5.266, -12.727], [0.174, 5.234, -12.726], [-1.402, 7.809, -12.7], [0.298, 6.984, -11.629], [1.737, 4.334, -11.323], [0.106, 1.784, -11.281], [-1.383, 4.448, -11.207], [0.223, 8.676, -10.516], [1.65, 6.112, -10.255], [0.228, 3.422, -9.892], [-1.932, 5.94, -9.867], [-0.236, 7.327, -8.713], [-0.015, 3.27, -7.555], [0.023, 10.356, -7.454], [0.062, 5.205, -7.339], [-0.057, 8.431, -7.169], [-1.597, 5.832, -6.466], [-1.552, 2.616, -6.468], [1.664, 5.846, -6.433], [1.491, 2.612, -6.4], [1.606, 5.2, -4.586], [1.568, 3.245, -4.581], [-1.596, 5.187, -4.599], [-1.578, 3.234, -4.613], [0.0, 2.599, -3.682], [0.0, 0.642, -3.682], [0.0, 7.792, -3.682], [0.0, 5.836, -3.682], [0.0, 0.002, -1.841], [0.0, 8.433, -1.841], [0.0, 5.196, -1.841], [0.0, 3.239, -1.841], [1.594, 2.599, -0.92], [-1.594, 5.836, -0.92], [-1.594, 2.599, -0.92], [1.594, 5.836, -0.92], [-1.594, 5.196, 0.92], [-1.594, 3.239, 0.92], [1.594, 5.196, 0.92], [1.594, 3.239, 0.92], [0.0, 7.792, 1.841], [0.0, 5.836, 1.841], [0.0, 2.599, 1.841], [0.0, 0.642, 1.841], [0.0, 5.196, 3.682], [0.0, 3.239, 3.682], [0.0, 0.002, 3.682], [0.0, 8.433, 3.682], [-1.594, 2.609, 4.63], [1.594, 5.848, 4.563], [1.595, 2.609, 4.63], [-1.594, 5.848, 4.563], [1.595, 5.188, 6.345], [-1.593, 5.188, 6.345], [-1.594, 3.238, 6.537], [1.595, 3.238, 6.537], [0.001, 5.864, 7.208], [0.001, 0.67, 7.208], [0.001, 7.798, 7.522], [0.001, 2.604, 7.522], [0.004, 10.29, 8.894], [0.004, 5.096, 8.894], [0.002, 8.448, 9.454], [0.002, 3.254, 9.454], [-1.592, 5.804, 9.85], [1.597, 5.804, 9.85], [1.598, 3.989, 10.887], [-1.59, 3.99, 10.887], [0.002, 1.523, 10.973], [0.003, 6.717, 10.973], [0.004, 4.928, 12.727], [0.004, 10.122, 12.727], [1.598, 7.516, 12.761], [-1.59, 7.516, 12.761], [0.002, 3.197, 12.77], [0.002, 8.391, 12.77], [1.596, 5.787, 12.816], [-1.592, 5.787, 12.816], [1.597, 4.058, 14.546], [0.003, 6.654, 14.548], [0.003, 1.46, 14.548], [-1.591, 4.058, 14.546], [0.004, 10.116, 16.328], [1.599, 7.519, 16.327], [-1.59, 7.519, 16.327], [0.004, 4.922, 16.328], [0.003, 8.384, 16.33], [1.597, 5.786, 16.333], [-1.591, 5.786, 16.333], [0.003, 3.19, 16.33], [1.598, 4.06, 18.112], [0.004, 6.657, 18.111], [0.004, 1.463, 18.111], [-1.591, 4.06, 18.111], [0.005, 10.118, 19.892], [1.599, 7.521, 19.89], [-1.59, 7.522, 19.89], [0.005, 4.924, 19.89], [0.003, 8.385, 19.888], [1.597, 5.789, 19.888], [-1.59, 5.789, 19.888], [0.004, 3.192, 19.885], [1.598, 4.062, 21.675], [0.004, 6.659, 21.675], [0.005, 1.464, 21.673], [-1.59, 4.063, 21.671]]}, "structure_relaxed_in_r2scan": {"lattice_angstrom": [[3.188, 5.194, 0.0], [-3.188, 5.194, 0.0], [-0.187, -3.747, 37.935]], "species": ["B", "B", "B", "B", "B", "B", "B", "B", "Sc", "Sc", "Sc", "Sc", "N", "N", "N", "N", "Ga", "Sc", "Sc", "Ga", "Ga", "N", "Ga", "Ga", "N", "N", "Ga", "N", "Ga", "Ga", "N", "Ga", "N", "Ga", "N", "Ga", "N", "Ga", "N", "Ga", "N", "Ga", "N", "Ga", "N", "Ga", "N", "Ga", "N", "Ga", "N", "Ga", "N", "Ga", "N", "Ga", "N", "Ga", "N", "Ga", "N", "Ga", "Ga", "N", "N", "N", "N", "Ga", "Ga", "Ga", "Ga", "N", "N", "N", "N", "Sc", "Sc", "Sc", "Sc", "B", "B", "B", "B", "B", "B", "B", "B", "Sc", "Sc", "Sc", "Sc", "B", "B", "B", "B", "B", "B", "B", "B", "Sc", "Sc", "Sc", "Sc", "B", "B", "B", "B", "B", "B", "B", "B", "Sc", "Sc", "Sc", "Sc"], "cartesian_positions_angstrom": [[0.188, 6.943, -14.585], [-1.409, 4.35, -14.541], [0.192, 1.748, -14.532], [1.782, 4.344, -14.534], [0.198, 3.482, -14.528], [1.782, 6.076, -14.518], [-1.402, 6.079, -14.514], [0.184, 8.674, -14.503], [-1.378, 2.637, -12.782], [-3.002, 5.23, -12.733], [0.172, 5.198, -12.742], [-1.414, 7.779, -12.715], [0.27, 6.95, -11.65], [1.728, 4.296, -11.328], [0.088, 1.759, -11.295], [-1.406, 4.427, -11.228], [0.203, 8.622, -10.542], [1.625, 6.085, -10.278], [0.158, 3.399, -9.899], [-1.958, 5.935, -9.896], [-0.251, 7.303, -8.709], [-0.008, 3.289, -7.527], [0.034, 10.357, -7.463], [0.073, 5.217, -7.344], [-0.049, 8.425, -7.169], [-1.594, 5.842, -6.457], [-1.545, 2.624, -6.467], [1.678, 5.853, -6.432], [1.49, 2.621, -6.403], [1.608, 5.203, -4.596], [1.571, 3.249, -4.572], [-1.597, 5.192, -4.608], [-1.58, 3.24, -4.604], [0.0, 2.599, -3.682], [0.0, 0.642, -3.682], [0.0, 7.792, -3.682], [0.0, 5.836, -3.682], [0.0, 0.002, -1.841], [0.0, 8.433, -1.841], [0.0, 5.196, -1.841], [0.0, 3.239, -1.841], [1.594, 2.599, -0.92], [-1.594, 5.836, -0.92], [-1.594, 2.599, -0.92], [1.594, 5.836, -0.92], [-1.594, 5.196, 0.92], [-1.594, 3.239, 0.92], [1.594, 5.196, 0.92], [1.594, 3.239, 0.92], [0.0, 7.792, 1.841], [0.0, 5.836, 1.841], [0.0, 2.599, 1.841], [0.0, 0.642, 1.841], [0.0, 5.196, 3.682], [0.0, 3.239, 3.682], [0.0, 0.002, 3.682], [0.0, 8.433, 3.682], [-1.594, 2.609, 4.639], [1.594, 5.848, 4.56], [1.594, 2.609, 4.639], [-1.594, 5.848, 4.56], [1.595, 5.193, 6.353], [-1.593, 5.193, 6.353], [-1.593, 3.245, 6.53], [1.595, 3.245, 6.53], [0.001, 5.869, 7.209], [0.001, 0.675, 7.209], [0.001, 7.802, 7.531], [0.001, 2.608, 7.532], [0.002, 10.287, 8.9], [0.001, 5.093, 8.9], [0.002, 8.441, 9.443], [0.001, 3.247, 9.443], [-1.592, 5.798, 9.86], [1.596, 5.797, 9.86], [1.596, 3.98, 10.896], [-1.591, 3.981, 10.898], [0.002, 1.518, 10.986], [0.002, 6.713, 10.984], [0.002, 4.93, 12.742], [0.002, 10.124, 12.742], [1.597, 7.519, 12.773], [-1.592, 7.52, 12.773], [0.003, 3.199, 12.763], [0.002, 8.393, 12.763], [1.597, 5.788, 12.813], [-1.592, 5.788, 12.813], [1.597, 4.055, 14.52], [0.003, 6.656, 14.532], [0.003, 1.462, 14.534], [-1.592, 4.057, 14.522], [0.002, 10.119, 16.314], [1.597, 7.523, 16.314], [-1.592, 7.524, 16.312], [0.003, 4.926, 16.313], [0.002, 8.386, 16.312], [1.596, 5.787, 16.312], [-1.591, 5.788, 16.314], [0.003, 3.193, 16.312], [1.596, 4.06, 18.086], [0.002, 6.654, 18.088], [0.003, 1.46, 18.086], [-1.591, 4.059, 18.084], [0.003, 10.119, 19.859], [1.596, 7.524, 19.858], [-1.59, 7.523, 19.856], [0.002, 4.927, 19.859], [0.003, 8.384, 19.862], [1.596, 5.788, 19.856], [-1.591, 5.789, 19.859], [0.002, 3.192, 19.859], [1.596, 4.06, 21.635], [0.003, 6.655, 21.645], [0.001, 1.46, 21.632], [-1.589, 4.058, 21.638]]}}], "notes_on_the_results": {"notes": ["in cell 1 one or more of the contact's atoms have at least four N neighbours, as in their nitride, which the mixed layer's thickness can miss; the barrier is that of this reacted interface", "in cell 1 the two interfaces together hold much more N than the semiconductor's formula gives, as the search could add and remove atoms; a real contact with less N to draw on could have another barrier", "in its cell the two crystals have mixed, so the interface isn't abrupt: the barrier there is that of the mixed layer found, and not of the contact's own crystal and face, and the interface energy includes the heat of that reaction, as far as this thin cell and short search let it go", "the search could add or remove atoms at the chemical potentials given, as if from a reservoir, and the interface energy includes what that gained; had the two crystals been their only source, with pure elements left over, the same cells would give 2.71 J/m², or less if those elements reacted in turn"]}, "run_times": ["structure search with the learned potential PET-MAD, 2 runs (115 to 208 atoms): 402 to 682 s each on 16 vCPUs (Intel Xeon).", "r²SCAN relaxation in our DFT code (115 atoms): 176 s on 16 vCPUs (AMD EPYC).", "r²SCAN single point in our DFT code (115 atoms): 298 s on 16 vCPUs (AMD EPYC)."]}